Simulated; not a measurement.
{"formula": "Y6MgFe2", "space_group": "Immm", "property": "magnetic ground state among collinear orders", "method": {"name": "r²SCAN", "program": "dft", "known_error": "On metals of V to Ni other than oxides and halides in our tests, it told rightly whether a magnet has a net moment or is an antiferromagnet in 82 of 96, made strong magnets' net moments 14% too large on average, and gave moments to 13 of 22 that have no magnetic order. Its competing phases and elements may have used any of our builds. Put on one zero, their energies agreed within 0.13 meV per atom in nine of ten, but about one magnetic run in fifty ended in another state."}, "notes": ["The moments are spins alone, and a site's is that within a sphere whose radius is about 0.4 of its atom's shortest bond.", "A label such as Y1 counts that element's sites, in the structure's order.", "Moments that are too large can reverse the polarisation's sign, as they do in iron.", "r²SCAN puts the magnetic metals Cr, Fe and Co too low in energy beside many of their compounds, so one that has been made can seem unstable, most of all where that element is among its competing phases.", "In our tests r²SCAN made most magnetic metals' net moments too large, a few by over half. A weak moment can be several times too large, and even a large one may not be real."], "caution": "Some of these results are doubtful; see the notes after them.", "values": {"magnetic_order": "ferromagnetic", "kind_of_order_is_decided_in_this_method": true, "net_moment_μB_per_formula_unit": 2.1, "magnetisation_T": 0.1, "site_moments_μB": {"Y1": -0.12, "Y2": -0.18, "Y3": -0.22, "Mg1": -0.05, "Fe1": 2.55, "Fe2": 2.29}, "spin_polarisation_at_fermi_level_percent": -20, "list_of_orders": [{"order": "parallel spins", "energy_meV_per_magnetic_atom": 0}, {"order": "spins opposed in none of the Fe2–Fe2 pairs at 2.23 Å, none of the Fe1–Fe2 pairs at 4.21 Å, half at 6.17 Å and none of the Fe1–Fe1 pairs at 7.34 Å", "energy_meV_per_magnetic_atom": 5.2}, {"order": "spins opposed in none of the Fe2–Fe2 pairs at 2.23 Å, none of the Fe1–Fe2 pairs at 4.21 Å, half at 6.17 Å and all of the Fe1–Fe1 pairs at 7.34 Å", "energy_meV_per_magnetic_atom": 10.5}, {"order": "spins opposed in all of the Fe2–Fe2 pairs at 2.23 Å, none of the Fe1–Fe2 pairs at 4.21 Å, half at 6.17 Å and all of the Fe1–Fe1 pairs at 7.34 Å", "energy_meV_per_magnetic_atom": 157}]}, "structure": {"cell": {"a": 9.674, "b": 9.699, "c": 10.309}, "sites": [["Y", "8l", 0, 0.2092, 0.2314], ["Y", "8m", 0.2964, 0, 0.3112], ["Y", "8n", 0.2871, 0.1864, 0], ["Mg", "2a", 0, 0, 0], ["Mg", "2c", 0.5, 0.5, 0], ["Fe", "4g", 0, 0.3786, 0], ["Fe", "4j", 0.5, 0, 0.1081]], "relaxed_in": "r²SCAN", "starting_structure": "a guess, made by putting other elements into a known structure and scaling its cell"}, "ground_state": {"method": "r²SCAN", "program": "dft", "energy_above_hull_meV_per_atom": 58}, "notes_on_the_results": {"notes": ["By their coarse meshes of k-points, the list's energies can be several meV off.", "The polarisation is averaged over about 0.1 eV, and is negative since it favours the minority spin.", "The crystal's relaxation moved far from the starting structure.", "This is the lowest state found from 25 collinear starts. The list's distances and energies, per Fe, are from rougher runs with fewer k-points, on the structure relaxed from parallel spins. With the two compared states relaxed and with the full k-points, the best other state of short period (spins opposed in none of the Fe2–Fe2 pairs at 2.23 Å, none of Fe1–Fe2 at 4.21 Å, half at 6.17 Å and all of Fe1–Fe1 at 7.34 Å) lies 8.5 meV per Fe higher. An order that turns over less often, as with two layers up and two down, or unevenly, as with one spin in four, lies closer to parallel spins, at +4.2 meV per Fe with the full k-points, but isn't counted as the best other state. The list leaves out further states, from +16.5 up."]}}